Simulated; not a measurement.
{"formula": "ScAsO3", "space_group": "C2/c", "property": "lattice thermal conductivity", "of": {"temperature_K": 600}, "method": {"name": "the phonons' Boltzmann equation with three-phonon, four-phonon and isotope scattering, and wave-like tunnelling between branches, on forces from r²SCAN", "program": "The DFT code, phono3py 4.13 and FourPhonon 1.3, with our own scripts for the force constants", "known_error": "In our test of r²SCAN near 300 K on 7 crystals with such strongly damped phonons, it was typically a factor of 1.4 from the measured value, and mostly too low."}, "notes": ["The crystal is taken as perfectly ordered, and any mixing of its elements on one kind of site, as in a solid solution, would usually lower the conductivity, and greatly if their masses differ widely.", "The conductivity is a mean over directions, for the perfect lattice as it is at 0 K, whether or not that survives to this temperature.", "The force constants were fitted to the forces in 70 randomly displaced supercells, with Born charges found by perturbation theory with r²SCAN.", "The strongest bonds set the cubic forces' share, which says little of a loosely held atom.", "The carriers' medians are weighted by the heat that each mode carries, and that of the free path needn't be the product of the other two. These medians follow whichever modes still carry the heat, so more scattering can raise them.", "Branches are counted from the lowest at each wavevector.", "The phonons' mesh has 350 wavevectors, and a listed mode's share of the heat is that of all its equivalent wavevectors together. The modes nearest Γ also stand for the longer waves that the mesh misses, so their shares, and those of the lowest frequencies, depend on the mesh.", "Tunnelling between branches is in the conductivity, and is left out of the shares of the heat and of the medians.", "An element's sites are numbered in the order in which the structure lists them.", "Wavevectors q are in the reciprocal axes of the conventional cell.", "The remaining notes are on the crystal's structure and ground state.", "The gap in r²SCAN is typically 20 to 30% too narrow, by our tests."], "caution": "Some of these results are doubtful; see the notes after them.", "structure": {"cell": {"a": 9.754, "b": 5.909, "c": 9.91, "beta": 106.75}, "sites": [["Sc", "4c", 0.25, 0.25, 0], ["Sc", "4e", 0, 0.2393, 0.25], ["As", "8f", 0.1546, 0.3842, 0.656], ["O", "8f", 0.089, 0.334, 0.0922], ["O", "8f", 0.1563, 0.4682, 0.8297], ["O", "8f", 0.1682, 0.0322, 0.3554]], "relaxed_in": "r²SCAN", "starting_structure": "a guess, made by putting other elements into another crystal's structure, and relaxing or resizing it with learned potentials"}, "values": {"conductivity_W_per_m_K": 2.8, "conductivity_by_axis_W_per_m_K": {"a": 3.2, "b": 2.0, "c": 3.4}, "principal_conductivities_W_per_m_K": [2.0, 2.9, 3.5], "isotopically_pure_conductivity_W_per_m_K": 2.8, "conductivity_in_100_nm_grains_W_per_m_K": 2.3, "conductivity_by_axis_within_one_100_nm_grain_W_per_m_K": {"a": 2.5, "b": 1.7, "c": 2.7}, "frequency_below_which_heat_is_carried_in_100_nm_grains_cm-1": {"50%": 70, "90%": 271}, "percent_of_heat_by_the_lowest_three_branches_in_100_nm_grains": 66, "lattice_thermal_diffusivity_mm2_per_s": 1.0, "isochoric_heat_capacity_MJ_per_m3_K": 2.81, "heat_carriers": {"median_free_path_nm": 21, "median_speed_km_per_s": 3.0, "median_lifetime_ps": 5.3, "percent_of_heat_capacity_that_carries_half_the_heat": 0.53}, "frequency_below_which_heat_is_carried_cm-1": {"50%": 58, "90%": 204}, "percent_of_heat_by_frequency_cm-1": {"0 to 50": 40, "50 to 100": 38, "100 to 150": 9, "150 to 200": 2, "200 to 250": 2, "250 to 300": 1, "300 to 350": 1, "350 to 400": 1, "over 400": 5}, "percent_of_heat_by_branch": {"1": 20, "2": 27, "3": 26, "4": 4, "5": 5, "6": 1, "7 to 60": 16}, "modes_that_carry_the_most_heat": [{"branch": 3, "at": "q = (0, 0, 1/5)", "equivalent_wavevectors": 2, "frequency_cm-1": 47, "speed_km_per_s": 6.5, "lifetime_ps": 18, "percent_of_heat": 4.8}, {"branch": 3, "at": "q = (1/5, 0, 0)", "equivalent_wavevectors": 2, "frequency_cm-1": 45, "speed_km_per_s": 6.0, "lifetime_ps": 19, "percent_of_heat": 4.3}, {"branch": 2, "at": "q = (1/5, 0, −1/5)", "equivalent_wavevectors": 2, "frequency_cm-1": 30, "speed_km_per_s": 3.4, "lifetime_ps": 40, "percent_of_heat": 3.1}, {"branch": 3, "at": "q = (1/5, 0, −1/5)", "equivalent_wavevectors": 2, "frequency_cm-1": 55, "speed_km_per_s": 5.8, "lifetime_ps": 11, "percent_of_heat": 2.4}, {"branch": 2, "at": "q = (0, 0, 1/5)", "equivalent_wavevectors": 2, "frequency_cm-1": 26, "speed_km_per_s": 3.6, "lifetime_ps": 28, "percent_of_heat": 2.3}, {"branch": 1, "at": "q = (1/5, 1/7, 0)", "equivalent_wavevectors": 4, "frequency_cm-1": 32, "speed_km_per_s": 3.0, "lifetime_ps": 21, "percent_of_heat": 2.2}, {"branch": 3, "at": "q = (1/5, 1/7, −1/5)", "equivalent_wavevectors": 4, "frequency_cm-1": 65, "speed_km_per_s": 5.1, "lifetime_ps": 6.5, "percent_of_heat": 2.0}, {"branch": 1, "at": "q = (0, 1/7, 1/5)", "equivalent_wavevectors": 4, "frequency_cm-1": 32, "speed_km_per_s": 2.9, "lifetime_ps": 19, "percent_of_heat": 2.0}], "heat_capacity_weighted_anharmonic_linewidth_percent_of_frequency": 4.1, "cubic_forces_at_classical_thermal_displacements_percent_of_harmonic": 20, "four_phonon_percent_of_heat_carrying_phonons_scattering": 8, "tunnelling_percent_of_conductivity": 18}, "ground_state": {"method": "r²SCAN", "program": "dft", "energy_above_hull_meV_per_atom": 34, "magnetic_order": "none"}, "notes_on_the_results": {"notes": ["The direction of the lowest principal value lies along b.", "The conductivity would be 8% higher without four-phonon scattering, and unchanged in the relaxation-time approximation.", "Our own correction for the longest sound waves, which phono3py's mesh samples poorly, gives 13% of the conductivity.", "The grains' walls are taken to scatter every phonon. The conductivity in grains includes 0.52 W/(m K) of tunnelling, which was calculated again with the walls' scattering added to the modes' widths. The values by axis within one grain include tunnelling.", "Tunnelling isn't calculated again for the mean values without four-phonon scattering and with one isotope of each element, but is held at 0.52 W/(m K).", "By the fitted force constants, the lowest optical mode at Γ is 85 cm⁻¹, with 55% of its kinetic energy on As, 27% on O (11% on O3) and 18% on Sc (18% on Sc2); and the lowest mode of the waves that double the cell, at q = (0, 0, 1/2), is 54 cm⁻¹, with 51% of its kinetic energy on As, 30% on O (11% on O3) and 19% on Sc (10% on Sc2). A mode can be low because its atoms are heavy, so these shares needn't show which atom is held most loosely.", "At 600 K its phonons are strongly damped. Heat then also shifts their frequencies, which is left out, and can change the value by a third or more.", "A separate calculation of its harmonic spectrum, by frozen waves, found no imaginary mode at its own wavevectors.", "The remaining notes are on the crystal's structure and ground state.", "Another structure of this formula, one from Alexandria in space group R3m, lies 5 meV per atom below the crystal."]}, "run_times": {"this_property": ["Drawing of randomly displaced supercells: 3 s on 4 vCPUs (AMD EPYC).", "r²SCAN single point, 74 runs: from 7 s (60 atoms, 2×2×2 k-mesh) to 38 s (100 atoms, 6 k-points) on 16 vCPUs, summing to 21 min.", "r²SCAN DFPT permittivity and Born charges with their ground state (20 atoms, 32 k-points, further k-points of its own for the field's response): 38 s on 16 vCPUs (Intel Xeon).", "phono3py and FourPhonon, phonon Boltzmann transport with three-phonon scattering and randomly sampled four-phonon processes, after a fit of force constants to given forces (20 atoms, 350 three-phonon q-points): 5.7 min on 16 vCPUs (AMD EPYC).", "Together these used 7.2 vCPU-hours."]}}